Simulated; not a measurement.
{"formula": "K3PuO4(OH)2·2H2O", "space_group": "P2_1/c", "property": "magnetic ground state among collinear orders", "method": {"name": "r²SCAN", "program": "dft", "known_error": "On compounds of Ce, Yb and the actinides in our tests, it told rightly whether a magnet has a net moment or is an antiferromagnet in 29 of 41, and gave moments to 30 of 43 that have no magnetic order."}, "notes": ["The moments are spins alone, and a site's is that within a sphere whose radius is about 0.4 of its atom's shortest bond.", "A label such as O1 counts that element's sites, in the structure's order.", "The values with spin–orbit coupling rest on a further run, with no atom moved and the spins started along c. All the others leave it out.", "A partly filled 5f shell has several states in r²SCAN, and a calculation can end in one that is up to 0.1 eV per atom above the lowest, with another gap and another ranking of the magnetic orders.", "The moments on plutonium are the spins alone, without the orbital moment, which opposes the spin and is usually as large or larger. The real moments on plutonium, and their order, may be quite different, or they may vanish.", "This is the lowest state found from seven collinear starts.", "r²SCAN puts the filled 5f levels of plutonium too high and the empty ones too low, so the real gap may be much wider than r²SCAN's, as it was by 1.5 to 2 eV in our tests of three dioxides.", "With spin–orbit coupling a gap in r²SCAN is usually too narrow, so it needn't be nearer the real one than the gap without."], "caution": "Some of these results are doubtful; see the notes after them.", "structure": {"cell": {"a": 7.774, "b": 8.332, "c": 7.693, "beta": 119.37}, "sites": [["K", "2a", 0, 0, 0], ["K", "4e", 0.4123, 0.1954, 0.4589], ["Pu", "2c", 0, 0, 0.5], ["O", "4e", 0.133, 0.1946, 0.5782], ["O", "4e", 0.1706, 0.5651, 0.9039], ["O", "4e", 0.2241, 0.604, 0.32], ["O", "4e", 0.4458, 0.5028, 0.6883], ["H", "4e", 0.1902, 0.7147, 0.3313], ["H", "4e", 0.3628, 0.5404, 0.5477], ["H", "4e", 0.4304, 0.5374, 0.3016]], "relaxed_in": "r²SCAN", "starting_structure": "a calculated one from the Materials Project"}, "values": {"magnetic_order": "ferromagnetic", "kind_of_order_is_decided_in_this_method": false, "net_moment_μB_per_formula_unit": 1.0, "magnetisation_T": 0.054, "site_moments_μB": {"Pu": 0.95, "O1": -0.04, "O2": -0.05}, "with_spin_orbit": {"sizes_of_spin_moments_μB": {"Pu": 0.89}, "net_spin_moment_μB_per_formula_unit": 0.95}, "without_it_on_the_same_k_points": {"sizes_of_spin_moments_μB": {"Pu": 0.95}, "net_spin_moment_μB_per_formula_unit": 1.0}}, "ground_state": {"method": "r²SCAN", "program": "dft", "energy_above_hull_meV_per_atom": 0}, "notes_on_the_results": {"notes": ["The lowest orders that were compared lie within 1 meV per magnetic atom of each other, so in this method the crystal would order only below about 10 K, if at all, unless other pairs of spins couple more strongly.", "The magnetic order is undecided, since the lowest states are too close to rank with confidence. One of them has opposed spins and no net moment, and the values are for another."]}}